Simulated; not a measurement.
{"formula": "InTeI", "space_group": "P2_1/c", "property": "refractive index and optical absorption", "method": {"name": "r²SCAN with spin–orbit coupling, by independent particles, with the shift that would give HSE06's gap without the coupling, and without excitons, local fields or phonons", "program": "dft", "known_error": "In our tests it missed 15 measured gaps of compounds of Tl, Pb or Bi by 0.4 eV on average, mostly too low, and eight refractive indices were 4% too high."}, "notes": ["Each transition is smeared by 0.1 eV, which limits how well an onset is placed.", "Local fields would lower the index and the absorption most for light polarised perpendicular to its layers. In our tests on four layered semiconductors, that index less the one within the layers was 0.2 to 0.6 too high, so a large birefringence may be half the real one, and a small one many times too small or of the wrong sign.", "The onsets share the error of HSE06's gap. In our tests on 150 semiconductors to which it gave 1 to 4 eV, HSE06 missed the measured gap by 0.3 eV on average, and was up to about 1 eV too narrow in ionic ones.", "The remaining notes are on the crystal's structure and ground state.", "The gap in r²SCAN+rVV10 is typically 20 to 30% too narrow, by our tests.", "With spin–orbit coupling a gap in r²SCAN+rVV10 is usually too narrow, so it needn't be nearer the real one than the gap without."], "structure": {"cell": {"a": 8.061, "b": 7.739, "c": 8.412, "beta": 116.94}, "sites": [["In", "4e", 0.0327, 0.1957, 0.3874], ["Te", "4e", 0.1921, 0.6384, 0.9348], ["I", "4e", 0.3362, 0.1101, 0.1004]], "relaxed_in": "r²SCAN+rVV10", "starting_structure": "a measured one from the Crystallography Open Database"}, "values": {"refractive_index_at_long_wavelengths": 2.53, "electronic_permittivity": 6.4, "refractive_index_at_589_nm": 2.9, "refractive_index_at_589_nm_by_polarisation": {"nearly perpendicular to the bc plane": 2.74, "at 7° from c": 2.89, "along b": 3.05}, "birefringence_at_long_wavelengths": 0.183, "birefringence_at_589_nm": 0.31, "abbe_number": null, "onset_of_direct_absorption_at_1_per_μm_eV": 2.27, "onset_above_band_gap_eV": 0.14, "onset_of_direct_absorption_at_10_per_μm_eV": 2.68, "direct_absorption_at_589_nm_per_μm": 0, "efficiency_of_an_ideal_solar_cell_0.5_μm_thick_by_direct_absorption_percent": 16.5}, "ground_state": {"method": "r²SCAN+rVV10", "program": "dft", "energy_above_hull_meV_per_atom": 0, "magnetic_order": "none"}, "notes_on_the_results": {"notes": ["Every transition is moved up by 0.43 eV, which without the coupling would make the least direct gap 2.41 eV, as in HSE06. The coupling narrows r²SCAN's least direct gap by 0.27 eV, to 1.71 eV, which the shift makes 2.14 eV. It narrows r²SCAN's band gap by 0.27 eV, and the same change turns the 2.41 eV in HSE06 into 2.14 eV.", "Some polarisation reaches 1 per μm at 2.24 eV, and at 2.34 eV all of them do, a spread of 0.10 eV. The first polarisation lies at 27° from a and the last at 46° from a, 74° apart.", "Up to 9 eV, the mean ε₂, smoothed, has peaks of 8.0 at 3.6 eV and 9.1 at 6.0 eV.", "The mean index rises by 0.4679 from 656 to 486 nm, for an Abbe number of 4.1, which doesn't count, since the crystal absorbs at or near those wavelengths.", "Sunlight (AM1.5G) offers 11.8 mA/cm² above the band gap of 2.14 eV, of which a film 500 nm thick on a mirror, with no reflection at its front, absorbs 9.8. With only the radiative loss of a perfect absorber with that gap, a film's efficiency would be 16.5%.", "Without the coupling, by the same functional and shift, absorption would reach 1 per μm at 2.53 eV, which is 0.12 eV above its band gap of 2.41 eV; the spread between polarisations would be 0.16 eV; the index at 589 nm would be 2.84; a film's efficiency would be 11.8%."]}, "run_times": {"this_property": ["r²SCAN single point, 2 runs (12 atoms): 13 s (3×3×3 k-mesh) and 25 s (90 k-points) on 4 vCPUs (AMD EPYC).", "r²SCAN single point with band energies (12 atoms, 3×3×3 k-mesh, bands at 73 k-points): 16 s on 16 vCPUs (AMD EPYC).", "r²SCAN single point with band energies (12 atoms, 3×3×3 k-mesh, bands at 5 k-points): 14 s on 4 vCPUs (AMD EPYC).", "HSE06 single point with band energies (12 atoms, 3×3×3 k-mesh, bands at 7 k-points): 31 s on 16 vCPUs (AMD EPYC).", "r²SCAN+SOC single point with band energies (12 atoms, 3×3×3 k-mesh, with a search for the band edges over many further k-points): 24 s on 16 vCPUs (AMD EPYC).", "r²SCAN+SOC single point with independent-particle optics (12 atoms, 56 k-points, 448-point k-mesh for the optics, 158 empty bands): 43 min on 16 vCPUs (AMD EPYC).", "r²SCAN single point with independent-particle optics (12 atoms, 56 k-points, 448-point k-mesh for the optics, 79 empty bands): 2.5 min on 16 vCPUs (AMD EPYC).", "r²SCAN single point with independent-particle optics (12 atoms, 36 k-points, 79 empty bands): 33 min on 4 vCPUs (AMD EPYC).", "Together these used 15 vCPU-hours."]}}